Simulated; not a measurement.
{"formula": "AuSbS2", "space_group": "P-1", "property": "Bader charges", "method": {"name": "r²SCAN+rVV10, with Bader's analysis of the density", "program": "our DFT code", "known_error": "In our tests on over 100 crystals, our DFT code's and VASP's mean charges of an element differed by 0.01 e in the median, and by about 0.3 e at most, in perchlorates, where our DFT code's match a calculation with all the electrons."}, "notes": ["A Bader charge is not an oxidation state: in a salt it's usually smaller, and in an alloy it also counts how the atoms share the space.", "Our own script averages the atoms' charges, and gives any maximum of the density on a bond between two like atoms of a non-metal or metalloid to those atoms.", "The values leave out spin–orbit coupling.", "The remaining notes are on the crystal's structure and ground state.", "The gap in r²SCAN+rVV10 is typically 20 to 30% too narrow, by our tests."], "caution": "The crystal's structure or ground state is in some doubt; see the notes after the results.", "values": {"mean_charges_e": {"Au": 0.13, "Sb": 1.23, "S": -0.68}, "mean_basin_volumes_Å3": {"Au": 27.2, "Sb": 24.9, "S": 25.0}}, "structure": {"cell": {"a": 5.561, "b": 6.46, "c": 6.531, "alpha": 117.8, "beta": 84.66, "gamma": 100.7}, "sites": [["Au", "2i", 0.0389, 0.472, 0.2285], ["Sb", "2i", 0.3577, 0.1092, 0.3129], ["S", "2i", 0.2295, 0.8757, 0.8613], ["S", "2i", 0.4037, 0.7206, 0.2735]], "relaxed_in": "r²SCAN+rVV10", "starting_structure": "a calculated one from the Alexandria database"}, "ground_state": {"method": "r²SCAN+rVV10", "program": "our DFT code", "energy_above_hull_meV_per_atom": 86, "magnetic_order": "none"}, "notes_on_the_results": {"notes": ["The remaining notes are on the crystal's structure and ground state.", "The crystal's relaxation moved far from the starting structure.", "Another structure of this formula, one built by analogy in space group C2/c, lies 39 meV per atom below the crystal."]}, "run_times": {"this_property": ["Our DFT code, r²SCAN+rVV10 single point with Bader charges (8 atoms, 210 k-points): 9 s on 16 vCPUs (AMD EPYC)."]}}